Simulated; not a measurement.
{"formula": "Y2Ti4Al3N3", "space_group": "C2/c", "property": "Bader charges", "method": {"name": "r²SCAN, with Bader's analysis of the density", "program": "our DFT code", "known_error": "In our tests on over 100 crystals, our DFT code's and VASP's mean charges of an element differed by 0.01 e in the median, and by about 0.3 e at most, in perchlorates, where our DFT code's match a calculation with all the electrons."}, "notes": ["A Bader charge is not an oxidation state: in a salt it's usually smaller, and in an alloy it also counts how the atoms share the space.", "Our own script averages the atoms' charges, and gives any maximum of the density on a bond between two like atoms of a non-metal or metalloid to those atoms.", "Electrons between the atoms, as in an electride, count as an atom's unless the density has a maximum there."], "structure": {"cell": {"a": 9.481, "b": 5.471, "c": 14.098, "beta": 102.97}, "sites": [["Y", "8f", 0.0431, 0.0809, 0.887], ["Ti", "8f", 0.1082, 0.4078, 0.075], ["Ti", "8f", 0.2296, 0.4206, 0.425], ["Al", "4e", 0, 0.4272, 0.25], ["Al", "8f", 0.2453, 0.1614, 0.2506], ["N", "4c", 0.25, 0.25, 0], ["N", "8f", 0.0868, 0.2606, 0.4999]], "relaxed_in": "r²SCAN", "starting_structure": "a calculated one from the Open Quantum Materials Database"}, "values": {"mean_charges_e": {"Y": 1.63, "Ti": 1.38, "Al": -1.01, "N": -1.92}, "mean_basin_volumes_Å3": {"Y": 14.8, "Ti": 10.5, "Al": 22.9, "N": 12.6}}, "ground_state": {"method": "r²SCAN", "program": "our DFT code", "energy_above_hull_meV_per_atom": 0, "magnetic_order": "none"}, "run_times": {"this_property": ["Our DFT code, r²SCAN single point with Bader charges (24 atoms, 243 k-points): 27 s on 16 vCPUs (AMD EPYC)."]}}